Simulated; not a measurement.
{"formula": "C15H13FN2O", "space_group": "C2", "property": "band gap", "method": {"name": "HSE06, without phonons or spin–orbit coupling, but for the values that name the coupling", "program": "dft", "known_error": ""}, "notes": ["Coordinates of k are in the reciprocal axes of the conventional cell."], "structure": {"cell": {"a": 20.019, "b": 5.064, "c": 13.149, "beta": 115.23}, "sites": [["C", "4c", 0.0057, 0, 0.1328], ["C", "4c", 0.0257, 0.2555, 0.7416], ["C", "4c", 0.0215, 0.2141, 0.2068], ["C", "4c", 0.0552, 0.841, 0.8897], ["C", "4c", 0.0869, 0.1005, 0.7624], ["C", "4c", 0.0825, 0.3941, 0.2262], ["C", "4c", 0.1017, 0.8918, 0.8376], ["C", "4c", 0.1152, 0.8933, 0.4878], ["C", "4c", 0.1367, 0.721, 0.5788], ["C", "4c", 0.1595, 0.1088, 0.493], ["C", "4c", 0.1867, 0.5525, 0.2126], ["C", "4c", 0.2014, 0.7661, 0.675], ["C", "4c", 0.2086, 0.5827, 0.1151], ["C", "4c", 0.224, 0.1557, 0.5892], ["C", "4c", 0.2446, 0.9877, 0.6814], ["H", "4c", 0.0425, 0.966, 0.0931], ["H", "4c", 0.0666, 0.6751, 0.9469], ["H", "4c", 0.064, 0.8596, 0.4138], ["H", "4c", 0.0842, 0.5743, 0.2734], ["H", "4c", 0.1217, 0.1424, 0.72], ["H", "4c", 0.1026, 0.5516, 0.5748], ["H", "4c", 0.1492, 0.7667, 0.8547], ["H", "4c", 0.1439, 0.2445, 0.4229], ["H", "4c", 0.1669, 0.7474, 0.2243], ["H", "4c", 0.178, 0.2058, 0.0677], ["H", "4c", 0.2193, 0.3625, -0.0091], ["H", "4c", 0.218, 0.6297, 0.7453], ["H", "4c", 0.2424, 0.8266, 0.4069], ["O", "4c", 0.2362, 0.794, 0.1043], ["N", "4c", 0.1309, 0.3488, 0.1893], ["N", "4c", 0.1978, 0.3734, 0.0488], ["F", "4c", 0.0105, 0.4539, 0.6666]], "relaxed_in": "r²SCAN+rVV10", "starting_structure": "a measured one from the Crystallography Open Database"}, "values": {"band_gap_eV": 3.91, "gap_type": "indirect", "valence_top_at": "zone-boundary point k = (0.5, 0.5, 0)", "conduction_bottom_at": "zone-boundary point k = (1, 0, 0)", "least_direct_gap_eV": 4.1, "least_direct_gap_at": "zone-boundary point k = (1, 0, 0)", "band_gap_with_spin_orbit_eV": 3.91}, "ground_state": {"method": "r²SCAN+rVV10", "program": "dft", "energy_above_hull_meV_per_atom": 225, "band_gap_eV": 3.16, "magnetic_order": "none"}, "notes_on_the_results": {"notes": ["Spin–orbit coupling doesn't change the gap in r²SCAN on this structure, and so is taken not to change HSE06's.", "The remaining notes are on the crystal's structure and ground state.", "Its volume ends 8% smaller than in the measured structure from which it began. The calculation leaves out thermal and zero-point expansion."]}, "run_times": {"this_property": ["HSE06 single point with band energies (64 atoms, 12 k-points, bands at 3 k-points): 51 s on 16 vCPUs (Intel Xeon).", "r²SCAN single point, 2 runs (64 atoms): 19 s (24 k-points) and 38 s (81 k-points) on 16 vCPUs (Intel Xeon).", "r²SCAN single point with band energies, 2 runs (64 atoms, 24 k-points): 39 s (bands at 26 k-points) and 51 s (bands at 36 k-points) on 16 vCPUs (Intel Xeon).", "r²SCAN+SOC single point with band energies (64 atoms, 24 k-points, with a search for the band edges over many further k-points): 2.8 min on 16 vCPUs (Intel Xeon).", "Together these used 98 vCPU-minutes.", "Of these, the runs added for a study of the band edges with spin–orbit coupling (methods run: r²SCAN, r²SCAN+SOC) used 84 vCPU-minutes.", "A calculation may also rest on runs that weren't added for it."]}}